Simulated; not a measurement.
{"formula": "NbOBr3", "space_group": "P-42_1m", "property": "Seebeck coefficient against doping and temperature", "of": {"carriers": "electrons"}, "method": {"name": "Boltzmann equation at a constant relaxation time, on HSE06's bands with spin–orbit coupling, as our own script fitted them to its levels and r²SCAN's", "program": "The DFT code and BoltzTraP2 26.3.1", "known_error": "In our only tests with gaps over 1 eV in r²SCAN, on three oxides and TiCoSb, whose gaps reach 2.2 eV, it fell short of all 14 measured coefficients, typically by a third. Our checks add no k-points between the lines that a note describes, so a value can occasionally be off by several times what they show, above all where many bands cross near an edge, as in a supercell."}, "notes": ["Each mass is that of one parabolic band with as many electrons and the same conductivity or Seebeck coefficient.", "The values without an axis are for grains of all orientations side by side.", "While one sign of carrier conducts, the coefficient depends on how the relaxation time changes with energy, and not on its length. The second set of values has scattering in proportion to the density of states, which in doped crystals missed measurements by more, nearly always falling short, and sometimes had the wrong sign.", "Doping only moves the Fermi level in the static crystal's bands, which is crude at 10²¹ per cm³. Phonon drag and polarons are left out, and whether the crystal can be so doped or so heated isn't calculated.", "The remaining notes are on the crystal's structure and ground state.", "The gap of a halide in r²SCAN+rVV10 is typically 25 to 35% too narrow, by our tests."], "caution": "Some of these results are doubtful; see the notes after them.", "structure": {"cell": {"a": 11.576, "c": 3.884}, "sites": [["Nb", "4e", 0.1255, 0.6255, 0.204], ["O", "4e", 0.1153, 0.6153, 0.7458], ["Br", "4e", 0.3933, 0.8933, 0.7381], ["Br", "8f", 0.1058, 0.8346, 0.2532]], "relaxed_in": "r²SCAN+rVV10", "starting_structure": "a calculated one from the Materials Project"}, "values": {"net_doping_per_cm3": [1e+18, 1e+19, 1e+20, 1e+21], "seebeck_coefficient_microvolt_per_K": {"300 K": [-670, -472, -276, -99], "600 K": [-748, -550, -352, -162], "900 K": [-801, -603, -405, -214]}, "seebeck_coefficient_with_scattering_by_density_of_states_microvolt_per_K": {"300 K": [-622, -424, -229, -58], "600 K": [-705, -507, -310, -124], "900 K": [-770, -571, -374, -189]}, "seebeck_coefficient_by_axis_microvolt_per_K": {"a": {"300 K": [-663, -464, -268, -90], "600 K": [-741, -543, -345, -157], "900 K": [-791, -593, -395, -203]}, "c": {"300 K": [-697, -499, -303, -121], "600 K": [-766, -567, -369, -174], "900 K": [-824, -626, -428, -237]}}, "conductivity_over_relaxation_time_1e18_per_ohm_m_s": {"300 K": [0.0054, 0.054, 0.53, 4.3], "600 K": [0.0038, 0.038, 0.37, 3.2], "900 K": [0.0029, 0.029, 0.29, 2.6]}, "conductivity_over_relaxation_time_by_axis_1e18_per_ohm_m_s": {"a": {"300 K": [0.0063, 0.063, 0.61, 4.6], "600 K": [0.0041, 0.041, 0.4, 3.3], "900 K": [0.0031, 0.03, 0.3, 2.7]}, "c": {"300 K": [0.0037, 0.037, 0.37, 3.6], "600 K": [0.0031, 0.031, 0.31, 2.8], "900 K": [0.0026, 0.026, 0.26, 2.4]}}, "fermi_level_above_the_conduction_band_bottom_eV": {"300 K": [-0.14, -0.08, -0.02, 0.07], "600 K": [-0.35, -0.23, -0.1, 0.03], "900 K": [-0.57, -0.39, -0.21, -0.02]}, "conductivity_mass_in_electron_masses": {"300 K": [5.2, 5.2, 5.3, 6.6], "600 K": [7.5, 7.5, 7.6, 8.9], "900 K": [9.7, 9.7, 9.8, 11]}, "seebeck_mass_in_electron_masses": {"300 K": [3.9, 3.9, 3.9, 3.5], "600 K": [3.6, 3.6, 3.6, 3.4], "900 K": [3.6, 3.6, 3.6, 3.6]}, "highest_power_factor_over_relaxation_time_1e10_W_per_m_K2_s": {"300 K": 5.3, "600 K": 8.4, "900 K": 12}, "doping_at_that_power_factor_per_cm3": {"300 K": 4e+20, "600 K": 8e+20, "900 K": 1e+21}, "seebeck_coefficient_at_that_power_factor_microvolt_per_K": {"300 K": -170, "600 K": -183, "900 K": -214}, "gap_of_these_bands_eV": 2.91}, "ground_state": {"method": "r²SCAN+rVV10", "program": "dft", "energy_above_hull_meV_per_atom": 0, "magnetic_order": "none"}, "notes_on_the_results": {"notes": ["The electrons are so heavy that they may hop rather than move in bands, which the calculation assumes.", "The bands are r²SCAN's, corrected by a fit to HSE06's own levels at 34 k-points. Near the edges the fit misses a point that is left out of it by about 6 meV, on average.", "The bands have a gap of 2.91 eV, against a gap of 2.19 eV in r²SCAN with spin–orbit coupling.", "Within 0.3 eV of their bottom, the conduction bands have minima at Γ (one valley), at X (2 valleys, 0.09 eV higher), at a point near k = (0, 0, 0.12) (2 valleys, in one spin–orbit branch, 0.18 eV higher), at Γ (one valley, in one spin–orbit branch, 0.19 eV higher) and further off at other points. Here k is in the reciprocal axes of the conventional cell. Valleys with a barrier of under 15 meV between them count as one. Where the coupling parts the spins, a valley that is named for a point may lie beside it. Where two bands cross, the interpolation can make the crossing look like a valley.", "The sums count the calculated bands' states within 1.2 eV of the band edges, with BoltzTraP2's limit on the Fermi function's argument (fd._FD_XMAX) set to 60. For the second set, our script finds the mean squared velocity at each energy in bins of 0.005 meV, on up to eight randomly shifted k-meshes.", "BoltzTraP2 interpolated the bands from 188 k-points that symmetry leaves distinct, and misses further points near the edges by about 2 meV. The crystal's lattice planes lie up to 11.6 Å apart, so each k-point near a band edge was put on a line of 16 across the zone, at right angles to those planes. As a check, the sums were repeated with lines of half as many, with other random shifts. That changes the given tables of Seebeck coefficients and conductivities by 4% or less, with a coefficient's size taken as at least 86 μV/K and at most 500.", "The highest power factor is sought among the dopings of 10¹⁷ to 10²¹ per cm³ that give the coefficient the carriers' own sign, and leave the Fermi level within 0.5 eV of the gap. At 900 K it is still rising at one of those limits."]}, "run_times": {"this_property": ["r²SCAN single point, 2 runs (20 atoms): 10 s (16 k-points) and 28 s (80 k-points) on 4 vCPUs (AMD EPYC).", "r²SCAN single point with band energies (20 atoms, 16 k-points, bands at 39 k-points): 14 s on 16 vCPUs (AMD EPYC).", "r²SCAN single point with band energies (20 atoms, 16 k-points, bands at 3 k-points): 17 s on 4 vCPUs (AMD EPYC).", "r²SCAN+SOC single point with band energies, 3 runs (20 atoms, 16 k-points): from 16 s (bands at 4 k-points) to 55 s (bands at 39 k-points) on 16 vCPUs (AMD EPYC), summing to 98 s.", "Gaussian-process model of a hybrid's correction to the bands, 3 runs: 1 to 2 s each on 4 vCPUs (Intel Xeon), summing to 4 s.", "HSE06+SOC single point with band energies, 2 runs (20 atoms, 6 k-points, light settings): 2.0 min (bands at 12 k-points) and 3.9 min (bands at 18 k-points) on 32 vCPUs.", "r²SCAN+SOC single point with band energies, 2 runs (20 atoms, 16 k-points): 2.3 min (bands at 81 k-points) and 7.4 min (bands at 80 k-points) on 16 vCPUs (Intel Xeon).", "BoltzTraP2, band interpolation and Boltzmann transport, 2 runs (20 atoms, 64 bands): 19 s (92 irreducible k-points) and 34 s (188 irreducible k-points) on 4 vCPUs (AMD EPYC).", "BoltzTraP2, band interpolation and search for valleys (20 atoms, 64 bands, 33 irreducible k-points): 2 s on 4 vCPUs (AMD EPYC).", "Together these used 6.4 vCPU-hours."]}}